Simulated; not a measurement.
{"layers_of": "Ir", "formula": "Ir", "series": "Only the coverage changes.", "face": "IrSi(011)", "about": "Part of a network of reactions for the thermal atomic layer deposition of IrSi on itself. The slab was cut from the crystal at rev-vdW-DF2's lattice (a = 5.556, b = 3.295, c = 6.265 Å), and is 7.4 Å thick, with its lowest 50% of atoms held and Si outermost. In rev-vdW-DF2 it had the lowest surface energy, by only 1 to 3%, of 38 endings of 9 low-index faces that aren't polar, each in its smallest cell, at chemical potentials midway between those of the film's equilibria with its two neighbouring solids. In rev-vdW-DF2's tests of this slab with Cl, CO and an adatom, a finer k-mesh than the energies' moved an energy of adsorption by up to 0.03 eV (1.6%), and more held layers by 0.07 eV (4.1%), where the percentages are of those energies' mean size.", "method": "Plane-wave PAW DFT in our DFT code. rev-vdW-DF2 made the structures and vibrations, from starts that learned potentials proposed, and r²SCAN+rVV10, optB88-vdW and RPBE are single points on those structures. optB88-vdW is close kin to rev-vdW-DF2, so their agreement shows little. RPBE has no dispersion, so it binds large fragments too weakly, to the slab and to each other. A star marks what is adsorbed. Energies are electronic, with no zero-point energy unless they say so. PET-MAD ran with D3 dispersion. The slab is Ir48Si48, with its lowest 48 atoms held, in a cell of 1.57 nm² by 25 Å, with a dipole correction. Its k-mesh is 2×2 shifted for structures and 2×2 shifted for energies, which are extrapolated from a Gaussian smearing of 0.2 eV. Each energy had a search for lower electronic states. rev-vdW-DF2's also tested for a magnet, and the other methods have spin only where it found one. Each layer is the lowest that was found with every copy whole and touching the slab, and with no atom of the slab over about 1.8 Å from its site. It has to repeat with the cell, so an order that doesn't fit is missed. Copies may not come within bonding distance, of about 1.25 single bonds, except by metal, Si or B atoms, or as bare P. Nothing here tests a layer against breaking up, or against a compound of the film.", "known_errors": ["Against 9 binding energies of H, O and small molecules on Ru, Rh and Ir, derived from measurements, the mean absolute error was 0.33 eV (29% of the mean size) in rev-vdW-DF2, 0.49 (43%) in r²SCAN+rVV10, 0.33 (29%) in optB88-vdW and 0.29 (25%) in RPBE. In rev-vdW-DF2, all of them were too strong. RPBE's error is mostly that of NH₃ and two alkanes, which it binds too weakly or not at all. In rev-vdW-DF2, 7 differences between them of over 0.2 eV (0.61 on average) were 25% off, and 100% had the right sign. So rev-vdW-DF2 missed our pass mark (0.2 eV and 25%, with differences under 50% off and 85% right in sign). Trends between faces are barely tested. No measured case had a halogen, a precursor or a large ligand, or was on Mo or a compound.", "Against the 7 densest layers seen in vacuum on Ru and Rh, the mean absolute error was 0.10 of a layer (17% of the mean size) in rev-vdW-DF2, 0.14 (23%) in r²SCAN+rVV10, 0.10 (17%) in optB88-vdW and 0.08 (14%) in RPBE. Ours end where one more molecule binds by under 30 kT, partly at assumed temperatures, and Cl's and Br's were 56% and 31% too dense in rev-vdW-DF2, though slow sticking may limit the measured ones. Against 2 measured falls of binding with coverage on Ru, the mean absolute error was 0.18 eV (41% of the mean size) in rev-vdW-DF2, 0.15 (34%) in r²SCAN+rVV10, 0.18 (40%) in optB88-vdW and 0.07 (16%) in RPBE. So rev-vdW-DF2 met our pass mark (20% in the layers, and 0.2 eV and 50% in the falls). No measured case was of a large ligand, or on Mo or a compound.", "For 42 random fragments and faces, a search twice as long from another seed differed by 0.010 eV a copy on average over 216 counts (4% of their mean change with coverage), and 0.24 at worst, where no atom of the slab had moved by over 0.8 Å. Where one had, it was 0.037 eV a copy on average over 69 counts (11% of their mean change with coverage), and 0.23 at worst.", "In 54 random cases with no spin in the narrower cells, VASP's r²SCAN+rVV10 gave the changes in a copy's mean energy with coverage within 0.011 eV of this program's on average (2.4% of their mean size), and 0.05 eV at worst."], "search": "At each count the learned potential PET-MAD began 64 to 112 relaxations, of ordered and random arrangements and of changes to the lowest. Another learned potential also ranked the lowest, with short anneals. DFT relaxed up to 4 of each count, and a lower one may exist.", "reaction": "Ir(solid) → Ir*", "how_to_read": "A further copy's energy is the mean for those added since the row before. Structures have z from the clean slab's highest atom. Only the last listed copy vibrates, with everything else still, and it needn't be a typical one.", "clean_face_in_rev-vdW-DF2": {"sides_Å": [[13.18, 0.0], [-5.57, 11.94]], "repeats_of_its_smallest_cell": 4, "work_function_eV": 4.95, "highest_atoms_Å": "Si 3.93 8.14 -1.54; Si -0.75 11.13 -1.54; Si 8.62 5.16 -1.54; Si 0.13 2.17 -1.54; Si 5.28 11.49 -1.54; Si 6.16 2.53 -1.54; Si -3.21 8.50 -1.54; Si 1.47 5.52 -1.54; Ir 6.87 0.32 -0.82; Ir 2.18 3.30 -0.82; Ir 5.99 9.27 -0.82; Ir -2.50 6.29 -0.82; Ir 1.63 7.85 -0.82; Ir -3.06 10.84 -0.82; Ir 6.31 4.87 -0.82; Ir 11.00 1.88 -0.82; Ir 7.51 11.87 -0.60; Ir 8.39 2.92 -0.60; Ir -0.98 8.88 -0.60; Ir 3.71 5.90 -0.60; Ir 3.34 10.33 -0.60; Ir 4.22 1.38 -0.60; Ir 8.02 7.35 -0.60; Ir -0.47 4.36 -0.60; Si 1.00 10.04 0.00; Si 1.89 1.09 0.00; Si 5.69 7.06 0.00; Si 10.38 4.07 0.00; Si 9.12 0.68 0.00; Si 4.43 3.66 0.00; Si 8.24 9.63 0.00; Si -0.25 6.65 0.00"}, "layers": [{"copies": 1, "per_nm²": 0.6, "each_further_copy_eV": {"rev-vdW-DF2": 1.2, "r²SCAN+rVV10": 1.33, "optB88-vdW": 1.1, "RPBE": 1.08, "range": "0.25 eV, 21% of their mean size (0.23 eV without RPBE)", "signs": "agree"}, "in_rev-vdW-DF2": {"copies_by_their_bonds": {"Ir to 4 Ir and 2 Si": 1}, "bonds_to_the_slab_Å": {"Ir–Ir": "2.57 to 2.83", "Ir–Si": "2.25 to 2.35"}, "mean_bader_charge_e": -0.9, "work_function_eV": 4.91, "largest_move_of_a_slab_atom_Å": 0.6, "the_last_copy's_wavenumbers_cm-1": "123 134 156", "structure_Å": "Ir 4.99 -0.94 0.66"}}, {"copies": 4, "per_nm²": 2.5, "mean_of_all_copies_eV": {"rev-vdW-DF2": 1.08, "r²SCAN+rVV10": 1.15, "optB88-vdW": 1.01, "RPBE": 0.96}, "in_rev-vdW-DF2": {"copies_by_their_bonds": {"Ir to 4 Ir and 2 Si": 3, "Ir to 2 Ir and 2 Si": 1}, "bonds_to_the_slab_Å": {"Ir–Ir": "2.58 to 2.95", "Ir–Si": "2.27 to 2.54"}, "to_the_nearest_other_copy_Å": "2.57 to 4.70", "contacts_of_bonding_length_between_copies": {"Ir–Ir": 2}, "mean_bader_charge_e": -0.73, "work_function_eV": 4.95, "largest_move_of_a_slab_atom_Å": 0.92, "the_last_copy_is_bonded": "Ir to 4 Ir and 2 Si", "the_last_copy's_wavenumbers_cm-1": "122 135 144", "structure_Å": "Ir 1.23 5.65 0.71; Ir 3.82 7.92 0.68; Ir 1.37 8.31 1.36; Ir -3.28 8.51 0.67"}}, {"copies": 8, "per_nm²": 5.1, "mean_of_all_copies_eV": {"rev-vdW-DF2": 0.97, "r²SCAN+rVV10": 1.05, "optB88-vdW": 0.91, "RPBE": 0.82}, "in_rev-vdW-DF2": {"copies_by_their_bonds": {"Ir to 1 Ir and 2 Si": 3, "Ir to 3 Ir and 2 Si": 2, "Ir to 2 Ir and 2 Si": 1, "Ir to 3 Ir and 1 Si": 1, "Ir to 4 Ir and 3 Si": 1}, "bonds_to_the_slab_Å": {"Ir–Ir": "2.55 to 2.89", "Ir–Si": "2.33 to 2.99"}, "to_the_nearest_other_copy_Å": "2.57 to 2.68", "contacts_of_bonding_length_between_copies": {"Ir–Ir": 10}, "mean_bader_charge_e": -0.54, "work_function_eV": 5.13, "largest_move_of_a_slab_atom_Å": 1.28, "the_last_copy_is_bonded": "Ir to 3 Ir and 2 Si", "the_last_copy's_wavenumbers_cm-1": "97 126 144", "structure_Å": "Ir 6.52 3.86 1.40; Ir 9.05 2.52 1.78; Ir 8.84 4.96 0.64; Ir 11.04 0.81 1.62; Ir 5.72 10.25 1.13; Ir -0.08 2.09 0.65; Ir 7.90 11.64 1.73; Ir 4.51 7.95 0.71"}}, {"copies": 12, "per_nm²": 7.6, "mean_of_all_copies_eV": {"rev-vdW-DF2": 0.87, "r²SCAN+rVV10": 0.94, "optB88-vdW": 0.82, "RPBE": 0.74}, "in_rev-vdW-DF2": {"copies_by_their_bonds": {"Ir to 4 Ir and 2 Si": 3, "Ir to 1 Ir and 1 Si": 2, "Ir to 1 Si": 2, "Ir to 2 Ir and 2 Si": 1, "Ir to 1 Ir and 2 Si": 1, "Ir to 2 Ir and 1 Si": 1, "Ir to 3 Ir and 3 Si": 1, "Ir to 3 Ir and 2 Si": 1}, "bonds_to_the_slab_Å": {"Ir–Ir": "2.58 to 3.05", "Ir–Si": "2.30 to 2.88"}, "to_the_nearest_other_copy_Å": "2.47 to 2.72", "contacts_of_bonding_length_between_copies": {"Ir–Ir": 20}, "mean_bader_charge_e": -0.43, "work_function_eV": 5.32, "largest_move_of_a_slab_atom_Å": 1.0, "the_last_copy_is_bonded": "Ir to 1 Ir and 1 Si", "the_last_copy's_wavenumbers_cm-1": "109 132 166", "structure_Å": "Ir 8.51 3.87 1.70; Ir -2.54 5.64 1.46; Ir -3.43 8.21 0.70; Ir 6.02 4.72 1.70; Ir 5.82 9.93 1.39; Ir 10.67 2.68 2.21; Ir 6.47 2.22 0.92; Ir 4.08 8.01 0.80; Ir -0.27 2.02 0.81; Ir 10.75 0.38 1.15; Ir 6.12 7.62 2.44; Ir 8.15 6.37 1.79"}}, {"copies": 16, "per_nm²": 10.2, "mean_of_all_copies_eV": {"rev-vdW-DF2": 0.78, "r²SCAN+rVV10": 0.83, "optB88-vdW": 0.75, "RPBE": 0.67}, "in_rev-vdW-DF2": {"copies_by_their_bonds": {"Ir to 1 Ir and 2 Si": 3, "Ir to 2 Ir and 2 Si": 3, "Ir to 1 Si": 2, "Ir to 4 Ir and 3 Si": 2, "Ir to 4 Ir and 2 Si": 2, "Ir to 2 Ir and 1 Si": 1, "Ir to 3 Ir and 2 Si": 1, "Ir to 1 Ir and 1 Si": 1, "Ir to 2 Si": 1}, "bonds_to_the_slab_Å": {"Ir–Ir": "2.57 to 3.06", "Ir–Si": "2.32 to 2.99"}, "to_the_nearest_other_copy_Å": "2.52 to 2.74", "contacts_of_bonding_length_between_copies": {"Ir–Ir": 33}, "mean_bader_charge_e": -0.36, "work_function_eV": 5.39, "largest_move_of_a_slab_atom_Å": 1.55, "the_last_copy_is_bonded": "Ir to 2 Ir and 2 Si", "the_last_copy's_wavenumbers_cm-1": "113 124 162", "structure_Å": "Ir 7.51 8.81 2.51; Ir 5.16 9.61 1.49; Ir 3.33 7.71 1.06; Ir 7.83 6.37 1.73; Ir 8.09 3.85 1.58; Ir 7.21 11.28 1.90; Ir -3.46 8.11 0.78; Ir 1.22 5.58 0.72; Ir 10.30 5.53 1.69; Ir 10.26 0.12 1.05; Ir 6.10 2.31 0.75; Ir 10.29 2.68 2.16; Ir -0.64 4.14 1.79; Ir -0.75 1.73 1.06; Ir 5.47 7.25 2.45; Ir 5.65 4.80 1.50"}}, {"copies": 20, "per_nm²": 12.7, "mean_of_all_copies_eV": {"rev-vdW-DF2": 0.69, "r²SCAN+rVV10": 0.74, "optB88-vdW": 0.65, "RPBE": 0.59}, "in_rev-vdW-DF2": {"copies_by_their_bonds": {"Ir to 1 Ir and 2 Si": 6, "Ir to 1 Si": 3, "Ir to 4 Ir and 2 Si": 2, "Ir to 2 Ir and 1 Si": 2, "Ir to 1 Ir and 1 Si": 2, "Ir to 4 Ir and 3 Si": 1, "Ir to 3 Ir and 1 Si": 1, "no bond to the slab": 1, "Ir to 3 Ir and 2 Si": 1, "Ir to 2 Ir and 2 Si": 1}, "bonds_to_the_slab_Å": {"Ir–Ir": "2.58 to 3.02", "Ir–Si": "2.30 to 2.94"}, "to_the_nearest_other_copy_Å": "2.44 to 2.75", "contacts_of_bonding_length_between_copies": {"Ir–Ir": 42}, "mean_bader_charge_e": -0.32, "work_function_eV": 5.54, "largest_move_of_a_slab_atom_Å": 1.34, "the_last_copy_is_bonded": "Ir to 2 Ir and 2 Si", "the_last_copy's_wavenumbers_cm-1": "78 136 151", "structure_Å": "Ir 3.75 5.33 1.91; Ir 1.70 7.07 1.69; Ir 5.13 11.38 0.82; Ir 1.43 4.50 1.35; Ir 6.06 4.08 1.68; Ir 8.37 5.18 0.90; Ir 8.18 10.42 2.58; Ir -0.61 8.44 1.95; Ir -0.57 5.91 2.42; Ir -0.57 10.95 0.81; Ir -0.14 0.66 1.75; Ir -2.79 6.96 1.57; Ir 8.36 2.78 2.02; Ir 6.34 1.38 1.23; Ir 10.49 4.47 2.39; Ir -2.87 9.60 1.67; Ir 10.74 1.92 1.72; Ir -0.36 3.15 2.33; Ir 4.11 7.73 0.76; Ir 6.33 8.99 1.64"}}, {"copies": 24, "per_nm²": 15.3, "mean_of_all_copies_eV": {"rev-vdW-DF2": 0.57, "r²SCAN+rVV10": 0.6, "optB88-vdW": 0.54, "RPBE": 0.48}, "in_rev-vdW-DF2": {"copies_by_their_bonds": {"Ir to 1 Ir and 1 Si": 8, "Ir to 2 Ir and 1 Si": 6, "Ir to 1 Si": 6, "Ir to 1 Ir and 2 Si": 2, "Ir to 3 Ir and 2 Si": 2}, "bonds_to_the_slab_Å": {"Ir–Ir": "2.60 to 2.97", "Ir–Si": "2.30 to 2.91"}, "to_the_nearest_other_copy_Å": "2.43 to 2.72", "contacts_of_bonding_length_between_copies": {"Ir–Ir": 62}, "mean_bader_charge_e": -0.28, "work_function_eV": 5.55, "largest_move_of_a_slab_atom_Å": 0.7, "the_last_copy_is_bonded": "Ir to 3 Ir and 2 Si", "the_last_copy's_wavenumbers_cm-1": "106 118 131", "structure_Å": "Ir 8.52 3.23 1.86; Ir 6.91 5.12 1.46; Ir 7.82 0.70 2.31; Ir 2.11 2.97 1.75; Ir 5.14 6.52 2.35; Ir -2.46 11.09 1.46; Ir 2.90 5.48 1.87; Ir 10.39 1.31 1.88; Ir 9.36 5.81 1.53; Ir 1.68 9.96 2.40; Ir 1.34 0.55 2.35; Ir 4.14 10.76 1.90; Ir 11.05 3.99 2.40; Ir -0.85 9.20 1.86; Ir 0.33 4.79 1.90; Ir 3.35 8.27 1.44; Ir -0.45 2.30 1.44; Ir 6.70 11.45 1.87; Ir 1.02 7.28 1.88; Ir 5.92 8.94 1.75; Ir -1.56 6.67 2.31; Ir -3.30 8.41 0.95; Ir -0.02 11.78 1.53; Ir 6.07 2.44 0.95"}}, {"copies": 28, "per_nm²": 17.8, "each_further_copy_eV": {"rev-vdW-DF2": 0.07, "r²SCAN+rVV10": 0.08, "optB88-vdW": 0.07, "RPBE": 0.09, "range": "0.02 eV, of values near zero (0.01 eV without RPBE)", "signs": "agree"}, "mean_of_all_copies_eV": {"rev-vdW-DF2": 0.5, "r²SCAN+rVV10": 0.53, "optB88-vdW": 0.47, "RPBE": 0.43}, "in_rev-vdW-DF2": {"copies_by_their_bonds": {"Ir to 1 Si": 10, "Ir to 1 Ir and 1 Si": 6, "Ir to 2 Ir and 1 Si": 4, "Ir to 1 Ir and 2 Si": 4, "Ir to 2 Ir": 2, "Ir to 4 Ir and 2 Si": 2}, "bonds_to_the_slab_Å": {"Ir–Ir": "2.61 to 2.98", "Ir–Si": "2.30 to 2.98"}, "to_the_nearest_other_copy_Å": "2.49 to 2.63", "contacts_of_bonding_length_between_copies": {"Ir–Ir": 84}, "mean_bader_charge_e": -0.23, "work_function_eV": 5.57, "largest_move_of_a_slab_atom_Å": 0.54, "the_last_copy_is_bonded": "Ir to 1 Si", "the_last_copy's_wavenumbers_cm-1": "131 144 155", "structure_Å": "Ir 5.97 0.84 1.71; Ir 5.73 3.41 2.49; Ir 7.56 5.18 1.49; Ir 9.82 4.35 2.38; Ir 5.10 11.27 0.85; Ir -0.92 3.53 1.98; Ir -3.41 6.81 1.71; Ir -0.50 0.95 1.63; Ir -1.81 11.15 1.49; Ir 3.34 4.42 2.39; Ir -1.12 5.99 2.54; Ir 5.24 8.76 1.64; Ir 3.30 6.93 1.63; Ir 7.14 10.39 2.40; Ir 1.29 5.30 0.85; Ir 0.99 7.75 2.17; Ir -3.65 9.38 2.49; Ir -1.39 8.55 1.86; Ir 7.99 2.58 1.86; Ir 10.37 1.78 2.17; Ir 3.70 1.81 2.32; Ir 1.67 0.09 2.54; Ir 1.44 2.79 1.64; Ir 7.51 7.78 2.32; Ir 2.88 9.50 1.98; Ir 5.47 6.06 2.54; Ir 2.68 11.96 2.54; Ir 0.44 10.32 2.38"}}, {"copies": 30, "per_nm²": 19.1, "each_further_copy_eV": {"rev-vdW-DF2": 0.75, "r²SCAN+rVV10": 0.83, "optB88-vdW": 0.59, "RPBE": 0.63, "range": "0.24 eV, 34% of their mean size (0.24 eV without RPBE)", "signs": "agree"}, "mean_of_all_copies_eV": {"rev-vdW-DF2": 0.51, "r²SCAN+rVV10": 0.55, "optB88-vdW": 0.48, "RPBE": 0.44}, "in_rev-vdW-DF2": {"copies_by_their_bonds": {"Ir to 1 Si": 10, "Ir to 1 Ir and 2 Si": 6, "no bond to the slab": 4, "Ir to 1 Ir": 2, "Ir to 1 Ir and 1 Si": 2, "Ir to 2 Ir and 1 Si": 2, "Ir to 4 Ir and 2 Si": 2, "Ir to 4 Ir and 3 Si": 2}, "bonds_to_the_slab_Å": {"Ir–Ir": "2.62 to 3.02", "Ir–Si": "2.28 to 2.98"}, "to_the_nearest_other_copy_Å": "2.48 to 2.71", "contacts_of_bonding_length_between_copies": {"Ir–Ir": 92}, "mean_bader_charge_e": -0.24, "work_function_eV": 5.57, "largest_move_of_a_slab_atom_Å": 0.75, "the_last_copy_is_bonded": "Ir to 1 Ir and 2 Si", "the_last_copy's_wavenumbers_cm-1": "79 142 170", "structure_Å": "Ir -2.72 8.05 1.84; Ir -2.97 10.84 2.07; Ir 5.90 9.81 1.86; Ir 5.91 7.43 2.71; Ir -0.85 9.71 2.97; Ir 10.57 5.39 2.69; Ir 11.03 0.48 1.59; Ir 2.10 1.46 2.71; Ir 8.79 5.05 0.73; Ir 6.40 4.87 2.07; Ir -0.54 7.16 2.64; Ir 3.76 8.06 0.96; Ir -0.58 11.02 0.73; Ir 3.49 10.61 1.82; Ir 4.53 0.62 2.66; Ir -0.04 2.09 0.96; Ir 8.52 3.74 2.97; Ir 3.96 5.62 2.20; Ir 10.98 2.83 2.66; Ir 8.83 1.19 2.64; Ir -0.31 4.64 1.82; Ir 1.61 8.80 2.66; Ir 4.49 3.15 2.63; Ir 1.66 6.45 1.59; Ir 1.19 11.36 2.69; Ir 6.65 2.08 1.84; Ir 2.10 3.84 1.86; Ir 8.34 6.59 2.66; Ir 8.29 9.13 2.63; Ir 7.76 11.59 2.20"}}], "denser_layers": "With 32 copies DFT's relaxations left no such layer: a copy rose out of contact with the slab (1 start). So the last row is where the search ended, and a real layer may saturate before or after it.", "unevenness": "In rev-vdW-DF2 these counts lie above patches of a thinner and a denser layer: 4 (2.33 eV a cell), 8 (3.77 eV a cell), 12 (4.46 eV a cell), 16 (4.51 eV a cell), 20 (3.86 eV a cell), 24 (1.73 eV a cell). Either the copies gather into islands, or the denser layer rebuilds the face, or the cell or the search missed a lower arrangement.", "lower_structures": ["In rev-vdW-DF2, with 24 in the cell, a start in which one of the slab's atoms left its site ended 0.17 eV a cell lower, so that layer is at best metastable."], "whether_the_methods_agree_on_further_copies": {"margin_eV": 0.05, "on_each_member's_sign": {"agree": 3, "disagree": 0}, "on_each_pair's_order": {"agree": 3, "disagree": 0}}, "doubts": ["Some of these results are doubtful; see the notes after them."], "notes_on_the_results": {"doubts": ["With 4, 8, 12, 16, 20 in the cell, atoms of the slab move by up to 1.6 Å, which the listed structures don't show. So those energies include a lifting of atoms or a rebuilding of the face, which wasn't searched for itself. They can lie several eV a cell above the lowest, so no further copy's energy is listed between such a row and the next."]}, "run_times": ["a search for a fragment's layers with the learned potential PET-MAD (132 atoms): 4,849 s on 16 vCPUs (AMD EPYC).", "anneals by molecular dynamics, and relaxations with a learned potential, and not DFT, 10 runs (97 to 128 atoms): 95 to 140 s each on one shared H100.", "relaxations with a learned potential, and not DFT, 10 runs (97 to 128 atoms): 1 to 2 s each on one shared H100.", "rev-vdW-DF2 relaxation of a slab in our DFT code, 36 runs (96 to 128 atoms): 55 to 928 s each on 16 vCPUs (AMD EPYC, Intel Xeon).", "rev-vdW-DF2 single point on a slab in our DFT code, with a search for lower electronic states, 11 runs (96 to 126 atoms): 29 to 592 s each on 16 vCPUs (AMD EPYC).", "r²SCAN+rVV10 single point on a slab in our DFT code, with a search for lower electronic states, 10 runs (96 to 126 atoms): 116 to 339 s each on 16 vCPUs (AMD EPYC).", "optB88-vdW single point on a slab in our DFT code, with a search for lower electronic states, 10 runs (96 to 126 atoms): 31 to 109 s each on 16 vCPUs (AMD EPYC).", "RPBE single point on a slab in our DFT code, with a search for lower electronic states, 10 runs (96 to 126 atoms): 21 to 68 s each on 16 vCPUs (AMD EPYC).", "rev-vdW-DF2 force constants of an adsorbate by finite differences in our DFT code, 9 runs (97 to 126 atoms): 149 to 276 s each on 16 vCPUs (AMD EPYC, Intel Xeon)."]}